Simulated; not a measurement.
{"formula": "H2TeO4", "space_group": "Pc", "property": "effective masses", "method": {"name": "r²SCAN+rVV10 without spin–orbit coupling or phonons, as the bare bands' conductivity masses, averaged over each edge's carriers at 300 K", "program": "The DFT code and BoltzTraP2 26.3.1", "known_error": "In our tests against HSE06 with spin–orbit coupling, r²SCAN's mean masses were 8% off for the electrons of 12 semiconductors and 13% off for the holes of nine, which were mostly too light."}, "notes": ["The layers lie in the bc plane.", "A carrier's mass is the harmonic mean over directions.", "The distance to the next band is the least at one k-point, among the states within 0.1 eV of the edge.", "The remaining notes are on the crystal's structure and ground state.", "The gap in r²SCAN+rVV10 is typically 20 to 30% too narrow, by our tests."], "caution": "The crystal's structure or ground state is in some doubt; see the notes after the results.", "structure": {"cell": {"a": 5.722, "b": 4.855, "c": 5.223, "beta": 113.4}, "sites": [["H", "2a", 0, 0.0132, 0], ["H", "2a", 0.2137, 0.449, 0.7239], ["Te", "2a", 0.6054, 0.2494, 0.7185], ["O", "2a", 0.2646, 0.3891, 0.5739], ["O", "2a", 0.4922, 0.0645, 0.365], ["O", "2a", 0.7199, 0.4402, 0.0679], ["O", "2a", 0.9429, 0.1101, 0.8208]], "relaxed_in": "r²SCAN+rVV10", "starting_structure": "a calculated one from the Materials Project"}, "values": {"electron_mass_mₑ": 0.6, "electron_masses_by_direction_mₑ": {"at 6° from c": 0.54, "along b": 0.59, "at 6° from the normal to the bc plane": 0.68}, "electron_mass_within_layers_mₑ": 0.56, "electron_density_of_states_mass_mₑ": 0.58, "effective_density_of_conduction_states_at_300_K_per_cm3": 1.1e+19, "conduction_bottom_at": "Γ", "distance_to_the_next_conduction_band_eV": 3.55, "hole_mass_mₑ": 2.6, "hole_masses_by_direction_mₑ": {"along b": 1.6, "at 20° from c": 3.6, "at 20° from the normal to the bc plane": 4.0}, "hole_mass_within_layers_mₑ": 2.3, "hole_density_of_states_mass_mₑ": 2.6, "effective_density_of_valence_states_at_300_K_per_cm3": 1.1e+20, "valence_top_at": "Γ", "distance_to_the_next_valence_band_eV": 0.47}, "ground_state": {"method": "r²SCAN+rVV10", "program": "dft", "energy_above_hull_meV_per_atom": 7, "magnetic_order": "none"}, "notes_on_the_results": {"notes": ["The remaining notes are on the crystal's structure and ground state.", "The crystal lies 7 meV per atom above another structure of this formula, one from the Materials Project in space group P2_1/c."]}, "run_times": {"this_property": ["r²SCAN+rVV10 single point with band energies, 5 runs (14 atoms, 72 k-points): from 3 s (bands at 124 k-points) to 22 s (bands at 229 k-points) on 16 vCPUs, summing to 60 s.", "BoltzTraP2, band interpolation and Boltzmann transport (14 atoms, 3 bands, 449 irreducible k-points): 8 s on 4 vCPUs (Intel Xeon).", "Together these used 17 vCPU-minutes."]}}